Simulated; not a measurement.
{"formula": "CuAuSe2S2", "space_group": "P2_1/m", "property": "Bader charges", "method": {"name": "r²SCAN, with Bader's analysis of the density", "program": "our DFT code", "known_error": "In our tests on over 100 crystals, our DFT code's and VASP's mean charges of an element differed by 0.01 e in the median, and by about 0.3 e at most, in perchlorates, where our DFT code's match a calculation with all the electrons."}, "notes": ["Sites are numbered by element in the order of the structure's list, and are given only where an element's atoms differ by 0.05 e or more.", "A Bader charge is not an oxidation state: in a salt it's usually smaller, and in an alloy it also counts how the atoms share the space.", "Our own script averages the atoms' charges, and gives any maximum of the density on a bond between two like atoms of a non-metal or metalloid to those atoms.", "The values leave out spin–orbit coupling.", "The remaining notes are on the crystal's structure and ground state.", "r²SCAN puts Cu's and Ag's filled d levels too high, so such a compound's gap is typically 0.6 to 1.1 eV too narrow, and can close."], "structure": {"cell": {"a": 4.584, "b": 7.113, "c": 7.873, "beta": 95.37}, "sites": [["Cu", "2e", 0.4249, 0.25, 0.3393], ["Au", "2a", 0, 0, 0], ["Se", "2e", 0.5681, 0.25, 0.6413], ["Se", "2e", 0.649, 0.25, 0.0731], ["S", "4f", 0.1209, 0.5072, 0.3014]], "relaxed_in": "r²SCAN", "starting_structure": "a calculated one from the Open Quantum Materials Database"}, "values": {"mean_charges_e": {"Cu": 0.51, "Au": 0.27, "Se": -0.05, "S": -0.34}, "charges_of_unlike_sites_e": {"Se1": 0.19, "Se2": -0.28}, "mean_basin_volumes_Å3": {"Cu": 14.3, "Au": 21.1, "Se": 24.0, "S": 22.2}}, "ground_state": {"method": "r²SCAN", "program": "our DFT code", "energy_above_hull_meV_per_atom": 49, "magnetic_order": "none"}, "run_times": {"this_property": ["Our DFT code, r²SCAN single point with Bader charges (12 atoms, 160 k-points): 42 s on 4 vCPUs (AMD EPYC)."]}}